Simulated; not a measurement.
{"formula": "Zn2CrO4", "space_group": "Imma", "property": "Bader charges", "method": {"name": "r²SCAN+U (U = 1 eV on Cr), with Bader's analysis of the density", "program": "our DFT code", "known_error": "In our tests on over 100 crystals, our DFT code's and VASP's mean charges of an element differed by 0.01 e in the median, and by about 0.3 e at most, in perchlorates, where our DFT code's match a calculation with all the electrons."}, "notes": ["A Bader charge is not an oxidation state: in a salt it's usually smaller, and in an alloy it also counts how the atoms share the space.", "Our own script averages the atoms' charges, and gives any maximum of the density on a bond between two like atoms of a non-metal or metalloid to those atoms.", "Electrons between the atoms, as in an electride, count as an atom's unless the density has a maximum there.", "The remaining notes are on the crystal's structure and ground state.", "r²SCAN+U can choose the wrong magnetic order, or give one to a crystal that really has none."], "caution": "The crystal's structure or ground state is in some doubt; see the notes after the results.", "values": {"mean_charges_e": {"Zn": 1.37, "Cr": 2.04, "O": -1.2}, "mean_basin_volumes_Å3": {"Zn": 9.5, "Cr": 6.9, "O": 11.7}}, "structure": {"cell": {"a": 5.827, "b": 5.881, "c": 8.493}, "sites": [["Zn", "4c", 0.25, 0.25, 0.25], ["Zn", "4e", 0, 0.25, 0.6356], ["Cr", "4a", 0, 0, 0], ["O", "8h", 0, 0.0121, 0.223], ["O", "8i", 0.2236, 0.25, 0.999]], "relaxed_in": "r²SCAN+U (U = 1 eV on Cr)", "starting_structure": "a calculated one from the Alexandria database"}, "ground_state": {"method": "r²SCAN+U", "program": "our DFT code", "energy_above_hull_meV_per_atom": 64, "magnetic_order": "ferromagnetic"}, "notes_on_the_results": {"notes": ["The remaining notes are on the crystal's structure and ground state.", "The crystal comes out as a metal with its U, which suits insulators: a U favours moments, and an order of charges or orbitals that would open a gap can be missed."]}, "run_times": {"this_property": ["Our DFT code, r²SCAN+U single point with Bader charges (14 atoms, 576 k-points, spin-polarised): 32 s on 16 vCPUs (AMD EPYC)."]}}